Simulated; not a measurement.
{"formula": "Ca8IrPd2", "space_group": "C2/m", "property": "optical response and colour of a metal", "method": {"name": "r²SCAN", "program": "dft", "known_error": "In our tests on 21 metals, its reflectance near 633 nm missed the measured one by 4 percentage points in the median, but by 19 to 28 in copper, TiN and AuAl₂, and in an earlier test by 38 in VN."}, "notes": ["The spectrum is that of independent particles, without local fields or spin–orbit coupling. The free electrons' damping isn't calculated, but taken as 0.1 eV. The transitions between bands are smeared by 0.1 eV, and their lifetimes, which would smooth peaks and dips, are left out.", "A reflectance is a flat surface's at normal incidence, and the colour is that of its mirror reflection in daylight. They and ε are means over polarisations. The film is free-standing and has that mean ε, and the sunlight is AM1.5G. The sphere is far smaller than the wavelength, and a value for a range is a mean over photon energy.", "The lowest plasmon is taken as the first energy at which ε₁ rises through zero with an ε₂ under 2, or under 5 if that zero is sharp. The strongest peak of energy loss can lie far higher. Over 8 eV ε₁ often grazes zero, so the plasmon can be many eV wide, and another zero could have counted. Its energy hasn't been tested against measurement."], "structure": {"cell": {"a": 18.521, "b": 5.001, "c": 7.043, "beta": 106.93}, "sites": [["Ca", "4i", 0.091, 0, 0.4232], ["Ca", "4i", 0.1623, 0, 0.9599], ["Ca", "4i", 0.29, 0, 0.6831], ["Ca", "4i", 0.4667, 0, 0.1908], ["Ir", "2a", 0, 0, 0], ["Pd", "4i", 0.3147, 0, 0.2933]], "relaxed_in": "r²SCAN", "starting_structure": "a calculated one from the Alexandria database"}, "values": {"unscreened_plasma_energy_of_free_electrons_eV": 2.69, "least_unscreened_plasma_energy_over_polarisations_eV": 2.51, "polarisation_of_plasmon_and_onset": "in the direction in which the crystal conducts best", "lowest_plasmon_eV": 9.43, "interband_onset_eV": null, "reflectance_percent": {"450 nm": 44, "550 nm": 51, "633 nm": 57, "650 nm": 59}, "permittivity_at_633_nm": {"ε1": -5.8, "ε2": 9.1}, "interband_ε2": {"0.5 eV": 55, "0.75 eV": 39, "1 eV": 26, "1.25 eV": 22, "1.5 eV": 18, "2 eV": 8.8, "3 eV": 5.4, "5 eV": 4.8}, "plasmonic_quality_−ε1/ε2_at_633_nm": 0.63, "colour_CIELAB": {"L*": 77, "a*": 1, "b*": 7, "C*": 7}, "sunlight_absorbed_by_an_opaque_piece_percent": 41, "daylight_through_a_10_nm_film_percent": 45, "width_of_hyperbolic_range_eV": 0.0, "absorption_of_a_small_sphere_in_water_um2_per_um3": {"400 to 700 nm": 37, "700 to 1350 nm": 7.1}, "mean_interband_ε2_from_800_to_2500_nm": 30}, "ground_state": {"method": "r²SCAN", "program": "dft", "energy_above_hull_meV_per_atom": 76, "magnetic_order": "none"}, "notes_on_the_results": {"notes": ["The free electrons' plasma energy is 2.69 eV (2.8 along c, 2.7 along b and 2.5 perpendicular to the bc plane). The plasmon is given for light polarised in the direction in which the crystal conducts best. That polarisation's ε₁ first rises through zero at 4.77 eV, but with an ε₂ of 4.2 that is too damped to count as a plasmon. With such a loss a zero counts only if its width is under a fifth of its energy, and this one's width is 4.39 eV. The lowest zero that is sharp, or has little loss, is the plasmon at 9.43 eV.", "For light polarised in the direction in which the crystal conducts best, the ε₂ of the transitions between bands is already over 1 at 0.3 eV, the lowest energy that is looked at, so no onset is given. A clear window, in which it stays under 1 just above the plasmon, is looked for only where the plasmon lies under 5 eV.", "At 633 nm, depending on the polarisation, the reflectance runs from 53 to 60%, a contrast of 7 points.", "The absorption of a small sphere of it in water has no strong, clear peak between 0.5 and 5 eV, but rises to 78 μm² per μm³ by 5 eV. The sphere's plasmon needs ε₁ near −3.5 and a small ε₂.", "From 4.03 eV to 4.95 eV, ε₁ is negative for one polarisation and positive for another. But to count as hyperbolic it has to be larger in size than ε₂ in both, and no such range is 0.05 eV wide. Within that stretch it comes nearest at 4.52 eV, where ε is −0.84 + 4.2i at 6° from a and 0.53 + 4.7i along b."]}, "run_times": {"this_property": ["r²SCAN single point with independent-particle optics (11 atoms, 200 k-points, 100-point k-mesh for the optics, 207 bands, k·p interpolation between the k-points): 73 s on 16 vCPUs (Intel Xeon)."]}}